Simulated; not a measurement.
{"formula": "C10H10Br6CuN2", "space_group": "P-1", "property": "relaxed structure and formation energy", "method": {"name": "r²SCAN+rVV10", "program": "dft", "known_error": "On molecular and organic crystals with hydrogen in our tests, none with a Hubbard U, it put 14 formation energies 0.1 eV per atom below their measured enthalpies, and made volumes 5% too small, on average. Its competing phases and elements may have used any of our builds. Put on one zero, their energies agreed within 0.13 meV per atom in nine of ten, but about one magnetic run in fifty ended in another state."}, "notes": ["The hull is built from a list of measured and predicted phases of these elements, in the same method. Most of those were relaxed by a learned potential and then loosely by DFT, which in a few left the potential's cell as it was.", "In our tests the cohesive energies of 22 transition metals missed by 0.4 eV per atom on average, and a compound carries its elements' errors in proportion.", "The formation energy leaves out zero-point energy, which matters with so much hydrogen, and in our tests those of compounds rich in N–H bonds lay 0.06 to 0.19 eV per atom below their measured enthalpies.", "The cohesive energy is relative to free atoms, and not to free molecules.", "An organic compound can lie far above the hull and still keep, since its bonds change only over high barriers.", "The groups are judged by their atoms' distances, and leave out bonds to metals.", "A label such as N1 counts that element's sites, in the structure's order.", "The formation energy is relative to N₂ molecules, H₂ molecules, fcc Cu, graphite and solid Br₂.", "Our list of phases has no other structure of this formula, so none was compared.", "r²SCAN binds monovalent Cu in halides too weakly against divalent Cu and the metal, by 0.3 to 0.5 eV for each Cu atom in our tests against measurement. So it makes the real CuCl, CuBr and CuI unstable, and halides with less Cu too stable.", "Without a U, the gap in r²SCAN+rVV10 of a compound with moments on an open d shell can be several times too narrow.", "r²SCAN+rVV10 can choose the wrong magnetic order, or give one to a crystal that really has none."], "caution": "Some of these results are doubtful; see the notes after them.", "structure": {"cell": {"a": 6.5, "b": 8.492, "c": 15.915, "alpha": 89.82, "beta": 89.52, "gamma": 78.11}, "sites": [["N", "2i", 0.0946, 0.3559, 0.1323], ["N", "2i", 0.3994, 0.641, 0.5994], ["H", "2i", 0.0179, 0.5395, 0.8649], ["H", "2i", 0.0896, 0.7662, 0.7966], ["H", "2i", 0.181, 0.9754, 0.1967], ["H", "2i", 0.1932, 0.5974, 0.5086], ["H", "2i", 0.2802, 0.4742, 0.0596], ["H", "2i", 0.3314, 0.5776, 0.6433], ["H", "2i", 0.3398, 0.1312, 0.5622], ["H", "2i", 0.359, 0.7437, 0.3976], ["H", "2i", 0.3941, 0.3131, 0.3108], ["H", "2i", 0.483, 0.0265, 0.8823], ["Cu", "2i", 0.1975, 0.2826, 0.7585], ["C", "2i", 0.0591, 0.2229, 0.1707], ["C", "2i", 0.21, 0.083, 0.1663], ["C", "2i", 0.2698, 0.3606, 0.0883], ["C", "2i", 0.3242, 0.6544, 0.5208], ["C", "2i", 0.3461, 0.209, 0.4333], ["C", "2i", 0.3958, 0.0819, 0.122], ["C", "2i", 0.4149, 0.1951, 0.5159], ["C", "2i", 0.4236, 0.2221, 0.0825], ["C", "2i", 0.4171, 0.7356, 0.4614], ["C", "2i", 0.4406, 0.294, 0.3756], ["Br", "2i", 0.0214, 0.4228, 0.6406], ["Br", "2i", 0.0904, 0.2477, 0.9], ["Br", "2i", 0.1286, 0.1116, 0.3961], ["Br", "2i", 0.2526, 0.0133, 0.7104], ["Br", "2i", 0.3344, 0.7741, 0.9825], ["Br", "2i", 0.4226, 0.4645, 0.788]], "relaxed_in": "r²SCAN+rVV10", "before_relaxation": {"source": "a measured one from the Crystallography Open Database", "space_group": "P-1", "cell": {"a": 6.501, "b": 8.573, "c": 16.192, "alpha": 89.76, "beta": 89.67, "gamma": 78.7}, "sites": [["N", "2i", 0.0966, 0.3455, 0.1309], ["N", "2i", 0.3931, 0.6448, 0.5991], ["H", "2i", 0.0019, 0.5685, 0.8641], ["H", "2i", 0.0607, 0.7944, 0.8037], ["H", "2i", 0.2051, 0.9824, 0.1914], ["H", "2i", 0.2085, 0.6073, 0.5062], ["H", "2i", 0.2827, 0.4517, 0.062], ["H", "2i", 0.3316, 0.5927, 0.6356], ["H", "2i", 0.3426, 0.1394, 0.5526], ["H", "2i", 0.3754, 0.742, 0.4061], ["H", "2i", 0.4018, 0.2981, 0.3204], ["H", "2i", 0.4888, 0.0106, 0.8858], ["Cu", "2i", 0.1918, 0.2916, 0.7573], ["C", "2i", 0.0666, 0.2089, 0.1679], ["C", "2i", 0.2212, 0.0772, 0.1637], ["C", "2i", 0.2679, 0.3546, 0.0878], ["C", "2i", 0.3234, 0.6546, 0.5212], ["C", "2i", 0.3482, 0.2062, 0.4329], ["C", "2i", 0.4029, 0.0811, 0.1188], ["C", "2i", 0.4115, 0.1947, 0.5136], ["C", "2i", 0.4214, 0.2234, 0.081], ["C", "2i", 0.4213, 0.7352, 0.4619], ["C", "2i", 0.4469, 0.2887, 0.3763], ["Br", "2i", 0.0191, 0.4268, 0.6396], ["Br", "2i", 0.0868, 0.2551, 0.8962], ["Br", "2i", 0.1314, 0.1086, 0.3944], ["Br", "2i", 0.2511, 0.0248, 0.7103], ["Br", "2i", 0.3376, 0.7673, 0.985], ["Br", "2i", 0.4064, 0.4811, 0.787]]}}, "values": {"formation_energy_eV_per_atom": -0.124, "energy_above_hull_meV_per_atom": 204, "cohesive_energy_eV_per_atom": 4.37, "band_gap_eV": 0.92, "gap_is_direct": false, "least_direct_gap_eV": 1.0, "density_g_per_cm3": 2.71, "volume_Å3_per_atom": 14.82, "magnetic_order": "ferromagnetic", "kind_of_order_is_decided_in_this_method": false, "net_moment_μB_per_formula_unit": 1.0, "covalent_groups_of_non_metals_per_formula_unit": {"C5H5BrN": 2}, "dimensions_of_bonding": 0, "is_polar": false, "nearest_neighbours_Å": {"N–H": 1.03, "H–C": 1.08, "C–C": 1.38, "C–Br": 1.88, "Cu–Br": 2.37}, "neighbours": {"N1 and N2": "1 H at 1.03 Å and 2 C at 1.34 Å (C–N–C 123 to 124°)", "H1": "1 N at 1.03 Å, facing 1 Br at 2.49 Å (N–H···Br 144°)", "H2, H3, H4, H5, H7, H8, H9 and H10": "1 C at 1.08 to 1.09 Å", "H6": "1 N at 1.03 Å, facing 1 Br at 2.52 Å (N–H···Br 136°)", "Cu": "4 Br (1 at 2.37 and 3 at 2.39 Å) [CuBr₄, with angles of 97 to 134°]", "C1, C3, C4 and C10": "1 H at 1.08 Å, 1 N at 1.34 Å and 1 C at 1.38 Å (N–C–C 119°)", "C2, C6, C7 and C9": "1 H at 1.08 to 1.09 Å and 2 C at 1.38 to 1.39 Å (C–C–C 119°)", "C5 and C8": "2 C at 1.38 to 1.39 Å (120° apart) and 1 Br at 1.88 Å", "Br1, Br2, Br4 and Br6": "1 Cu at 2.37 to 2.39 Å", "Br3 and Br5": "1 C at 1.88 Å"}, "lowest_mixture_of_other_formulas": [{"formula": "NH4Br", "space_group": "P-43m", "share_of_atoms": 0.414, "formation_energy_eV_per_atom": -0.6, "structure_is_from": "the Materials Project"}, {"formula": "C", "share_of_atoms": 0.345}, {"formula": "HBr", "space_group": "Cmc2_1", "share_of_atoms": 0.138, "formation_energy_eV_per_atom": -0.264, "structure_is_from": "the Materials Project"}, {"formula": "CuBr2", "space_group": "C2/m", "share_of_atoms": 0.103, "formation_energy_eV_per_atom": -0.422, "structure_is_from": "the Materials Project"}], "energy_above_that_mixture_meV_per_atom": 204}, "measured": ["Measured at 81 K: a = 6.501 Å, b = 8.573 Å, c = 16.192 Å, α = 89.76°, β = 89.67° and γ = 78.70° (Willett et al., Crystal Growth & Design, 2003; COD 4511659). The relaxed volume is 2.9% smaller. In the measured cell, the relaxed fractional coordinates put every atom but H within 0.16 Å of its measured place, and every H within 0.30 Å. A measured place of H is often rough, above all where it was found with X-rays, which hardly see H and put it too near the atom that it is bonded to."], "notes_on_the_results": {"notes": ["DFT reaches this structure both by itself and after a learned potential has taken the relaxation's first steps. No distortion of lower symmetry was looked for, except any that an order of spins or orbitals brings, so the crystal may be unstable against one.", "Another state ties with parallel spins, which are shown by convention.", "The lowest orders that were compared lie within 1 meV per magnetic atom of each other, so in this method the crystal would order only below about 10 K, if at all, unless other pairs of spins couple more strongly.", "The strongest bonds, judged by their lengths, form separate C₅H₅NBr and CuBr₄ groups, and the shortest contact between those is H–Br at 2.49 Å. Between atoms other than H it is C–C at 3.17 Å.", "The magnetic order is undecided, since the lowest states are too close to rank with confidence.", "The gap depends on the order: in r²SCAN+rVV10 and on the same k-points, another state, with opposed spins and no net moment, has a gap that is 0.05 eV wider.", "The band gap runs from the top of the valence bands at the zone-boundary point k = (0, 0, 0.5) in the majority spin to the bottom of the conduction bands at the zone-boundary point k = (0.5, 0, 0) in the other. The least direct gap within one spin lies at a point near k = (−0.09, 0.23, 0.31). Here k is in the reciprocal axes of the conventional cell."]}, "run_times": {"relaxation_and_ground_state": ["The learned potential PET-MAD, first guess at the structure, which DFT may not use (58 atoms): 62 s on 4 vCPUs (AMD EPYC).", "r²SCAN+rVV10 single point, 25 runs: from 14 s (58 atoms, 18 k-points, light settings) to 70 s (116 atoms, 12 k-points, spin-polarised, light settings) on 16 vCPUs, summing to 15 min.", "r²SCAN+rVV10 relaxation, 5 runs (58 atoms, spin-polarised): from 47 s (12 k-points, 12 steps) to 2.3 min (48 k-points, 2 steps) on 16 vCPUs, summing to 6.7 min.", "r²SCAN+rVV10 single point with band energies, 2 runs (58 atoms, 48 k-points, spin-polarised): 2.3 min (bands at 108 k-points) and 2.5 min (bands at 45 k-points) on 16 vCPUs (Intel Xeon).", "Together these used 7.2 vCPU-hours."]}}